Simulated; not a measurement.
{"formula": "CdZn7Se8", "space_group": "F-43m", "property": "point defect", "of": {"defect": "Li on Cd's site"}, "method": {"name": "HSE06 supercell at one k-point, with the atoms held where r²SCAN left them after a search in PBEsol, and corrected for its size", "program": "VASP 6.6.1, with our DFT code for the band gap and the permittivities, and pydefect 0.10.1 for the correction", "known_error": "Only two deep acceptors' levels were checked, which were 0.06 and 0.13 eV deeper than measured."}, "notes": ["Charges from +1 to −1 were calculated, in a supercell of 64 atoms whose images lie 11.5 Å apart. There, at one mean-value k-point, away from Γ, VASP relaxed eight defect structures with PBEsol, and then, with r²SCAN, the best at each charge that the defect held. A relaxation stops, often at its first step in the second functional, once it is predicted to gain under 4 meV more in the first or 8 meV in the second, and that gain is counted. One that runs out of steps may have up to 50 meV left. The size correction (after Kumagai and Oba) uses a static permittivity of 9.6.", "Only the nearest neighbours are listed, so longer bonds may be left out.", "A shallow level's depth isn't the hybrid's own, since the model takes its mass and permittivity from the study in r²SCAN.", "The remaining notes are on the crystal's structure and ground state.", "The gap in r²SCAN is typically 20 to 30% too narrow, by our tests."], "caution": "Some of these results are doubtful; see the notes after them.", "values": {"host_band_gap_eV": 2.21, "stable_charges": [0, -1], "transition_levels": [{"charges": "0/-1", "above_valence_band_eV": 0.12, "below_conduction_band_eV": 2.09, "kind": "shallow acceptor"}]}, "structure": {"cell": {"a": 11.452}, "sites": [["Cd", "4a", 0, 0, 0], ["Zn", "4b", 0.5, 0.5, 0.5], ["Zn", "24g", 0.0007, 0.25, 0.25], ["Se", "16e", 0.3749, 0.3749, 0.3749], ["Se", "16e", 0.8692, 0.8692, 0.8692]], "relaxed_in": "r²SCAN", "starting_structure": "an ordered model of a disordered alloy, made by putting other elements into a structure from the Materials Project or the Crystallography Open Database and relaxing it with the learned potential PET-OMat"}, "ground_state": {"method": "r²SCAN", "program": "our DFT code", "energy_above_hull_meV_per_atom": 12, "magnetic_order": "none"}, "notes_on_the_results": {"notes": ["VASP then ran HSE06 on three of the defect's structures and on the perfect cell, with the atoms held. Those are the states that were stable in r²SCAN or might become so, and the hybrid hasn't tested any other charge. The valence-band top is the perfect cell's highest level, moved by r²SCAN's step from its k-point to the true top, and the gap of 2.2 eV is HSE06's by our DFT code.", "As the Fermi level rises through the gap, the defect's charge goes from 0 to −1. (0/−1) is shallow: no deeper state of its hole was found, and a hydrogen-like model with a calculated band mass of 0.8 free-electron masses binds it by roughly 0.12 eV. No positive state was found to be stable in the gap (though +1 misses by only 0.03 eV).", "Counting from the valence-band top, the study from r²SCAN's energies, in the same gap, has (0/−1) shallow, about 0.12 eV from the valence-band top by a hydrogen-like model.", "At a charge of −1, it has 4 Se at 2.46 Å, where Cd had 4 Se at 2.60 Å.", "In HSE06 some of the charge is in a band at a charge of 0, so that state is left out.", "These further numbers aren't settled. A state at a charge of 0 isn't counted, since some of the charge is in a band. If it is counted, then by HSE06's own states, at +1, 0 and −1, (0/−1) lies 0.16 eV above the valence-band top. The energy of so spread a hole depends on the cell. At its one k-point, the perfect crystal's highest filled level lies 0.12 eV below the valence-band top, and the hole gains up to 0.09 eV by exchange with itself."]}, "run_times": {"this_property": ["Our DFT code, r²SCAN single point (16 atoms, 3×3×3 k-mesh): 6 s on 4 vCPUs (AMD EPYC).", "Our DFT code, HSE06 single point (16 atoms, 3×3×3 k-mesh): 28 s on 16 vCPUs (AMD EPYC).", "Our DFT code, r²SCAN single point with band energies (16 atoms, 4×4×4 k-mesh, bands at 4 k-points): 8 s on 4 vCPUs (AMD EPYC).", "Our DFT code, r²SCAN DFPT Γ-point phonons, permittivity and Born charges with their ground state (16 atoms, 4×4×4 k-mesh, 4×4×4 k-mesh for the density and further k-points of its own for the field's response): 78 s on 16 vCPUs (AMD EPYC).", "pydefect, finite-size charge corrections, 9 runs: 2 to 4 s each on 4 vCPUs (AMD EPYC), summing to 28 s.", "Its runs, timed or not, include those on the perfect crystal, and the semilocal search for the defect's structures."]}}